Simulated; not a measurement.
{"fragment": "Al(CH3CH(CH2)CH3)3", "formula": "AlC12H27", "covered_by": "acac*, 3 in the cell, or 1.8 a nm²", "abbreviations": {"CH3CH(CH2)CH3": "isobutyl, C4H9", "acac": "acetylacetonate, C5H7O2"}, "face": "NiAl(110)", "about": "Part of a network of reactions for the thermal atomic layer deposition of NiAl on itself. The slab was cut from the crystal at rev-vdW-DF2's lattice (a = 2.881 Å), and is 6.2 Å thick, with its lowest 50% of atoms held and Al and Ni outermost. In rev-vdW-DF2 it had the lowest surface energy of 8 endings of 5 low-index faces that aren't polar, each in its smallest cell, at chemical potentials midway between those of the film's equilibria with its two neighbouring solids. In rev-vdW-DF2's tests of this slab with Cl, CO and an adatom, a finer k-mesh than the energies' moved an energy of adsorption by up to 0.02 eV (1.2%), a wider cell (where the site was the same) by 0.01 eV (1.1%), and more held layers by 0.04 eV (2.9%), where the percentages are of those energies' mean size.", "method": "Plane-wave PAW DFT in our DFT code. rev-vdW-DF2 made the structures and vibrations, from starts that learned potentials proposed, and r²SCAN+rVV10, optB88-vdW and RPBE are single points on those structures. optB88-vdW is close kin to rev-vdW-DF2, so their agreement shows little. RPBE has no dispersion, so it binds large fragments too weakly, to the slab and to each other. A star marks what is adsorbed. Energies are electronic, with no zero-point energy unless they say so. PET-MAD ran with D3 dispersion. The slab is Al56Ni56, with its lowest 56 atoms held, in a cell of 1.64 nm² by 27.5 Å, with a dipole correction. Its k-mesh is 2×2 shifted for structures and 3×3 for energies, which are extrapolated from a Gaussian smearing of 0.2 eV. Each energy had a search for lower electronic states. rev-vdW-DF2's also tested for a magnet, and the other methods have spin only where it found one. In a bond or a structure the slab's atoms are marked (s) and the layer's (l), and z is from the slab's highest atom under the layer alone. Atoms count as bonded within 1.22 times the sum of their covalent radii plus 0.1 Å, and hollows of different stacking aren't told apart. Wavenumbers are with the slab held still, so by the reduced mass the stretch of a bond to one of its atoms is too low, by up to about half where that atom is much the lighter. The layer is held still too, so the stretch of a heavy atom's bond to one of its light atoms can be several times too low. The layer's copies are spectators, and whatever the equation names is added to them. Every structure has that same count, which stay whole on the slab but are arranged anew, and its energy is taken against the layer alone, as its own search arranged it, which needn't be the lowest way. What is added can squeeze the spectators into the rest of a small cell, which can cost more than on a wide face at this coverage. Only a metal atom that is added, bare or in a complex, may bond to spectators, and not if one of its ligands is their like. Any other bond to one counts as another species, and so as another step. Whether such a layer would form, or last at a process's temperature, isn't tested here.", "the_layer_alone_in_rev-vdW-DF2": {"copies_by_their_bonds": {"O to 1 Al (×2)": 3}}, "known_errors": ["Against 9 binding energies of H, O and small molecules on Ru, Rh and Ir, derived from measurements, the mean absolute error was 0.33 eV (29% of the mean size) in rev-vdW-DF2, 0.49 (43%) in r²SCAN+rVV10, 0.33 (29%) in optB88-vdW and 0.29 (25%) in RPBE. In rev-vdW-DF2, all of them were too strong. RPBE's error is mostly that of NH₃ and two alkanes, which it binds too weakly or not at all. In rev-vdW-DF2, 7 differences between them of over 0.2 eV (0.61 on average) were 25% off, and 100% had the right sign. So rev-vdW-DF2 missed our pass mark (0.2 eV and 25%, with differences under 50% off and 85% right in sign). Trends between faces are barely tested. No measured case had a halogen, a precursor or a large ligand, or was on Mo or a compound.", "In all 26 whole reactions that were checked against tabulated enthalpies (of metal halides, carbonyls and RuO₄), all four methods put the way from the gaseous precursor to the film too far uphill, by a mean 1.6 to 1.9 eV a molecule (47% to 57% of the mean size). Their spread doesn't show this error, and how it's shared among the steps is unknown.", "That check is of clean faces. Among spectators only two values were checked, water's binding among O on Ru and CO's barrier to burning among O on Rh (with 0.44 of a layer, against the measured 0.5), and the mean absolute error was 0.18 eV (20% of the mean size) in rev-vdW-DF2, 0.33 (37%) in r²SCAN+rVV10, 0.18 (21%) in optB88-vdW and 0.27 (30%) in RPBE. These are too few for a pass.", "A lower arrangement may exist. A fragment that is no step's reactant has seldom had such a start.", "Of 161 random states and tops on covered faces, a search twice as long from another seed found one lower by over 0.1 eV for 29 (18%), by 1.12 eV at most, and only a higher one for 25. It found one for 1 of the 2 that had none.", "In 14 random cases with no spin in the narrower cells, VASP's r²SCAN+rVV10 gave the saddles' heights over their two ends within 0.008 eV of this program's on average (1.0% of their mean size), and 0.04 eV at worst."], "search": "The learned potential PET-MAD relaxed 56 starts, and then 64 changes to the lowest. The starts brought the free molecule down onto the layer or into a hole in it, or took its poses from the clean face, so a lower form may lie behind a barrier. One more had DFT's state on the clean face, held while the spectators settled. Some were set aside, as it broke up (3 starts). Another learned potential relaxed the lowest again. DFT relaxed 5 of the proposed structures.", "reaction": "Al(CH3CH(CH2)CH3)3(g) → Al(CH3CH(CH2)CH3)3*", "its_energy_eV": {"covered": {"rev-vdW-DF2": -1.17, "r²SCAN+rVV10": -1.36, "optB88-vdW": -1.53, "RPBE": 1.82, "range": "3.35 eV, 228% of their mean size (0.36 eV without RPBE)", "signs": "differ, but only by RPBE's"}, "clean": {"rev-vdW-DF2": -1.25, "r²SCAN+rVV10": -1.38, "optB88-vdW": -1.36, "RPBE": 0.62}}, "rise_from_the_clean_face_eV": {"rev-vdW-DF2": 0.08, "r²SCAN+rVV10": 0.02, "optB88-vdW": -0.16, "RPBE": 1.19, "range": "1.35 eV, 372% of their mean size (0.24 eV without RPBE)", "signs": "differ"}, "entrance": "PET-MAD pressed the molecule through the layer onto the slab and lifted it off in several ways, and DFT relaxed only the highest point of the lowest one or two, with the height of its centre held and springs that keep its bonds from stretching far, which can raise it. A point whose layer then moved by over 0.8 Å is passed over, so the easiest way in may be lower. It lay 5.9 Å from the slab, and at -0.10 eV against the free molecule in rev-vdW-DF2. So no clear barrier over the gas was seen, but the potential may hide one further in. The layer moved by up to 0.3 Å in that relaxation, so a point further in may lie higher.", "in_rev-vdW-DF2": {"bonded": "Al to 1 Al and 1 Ni; C to 1 Al", "bonded_on_the_clean_face": "Al to 2 Al and 2 Ni; C to 1 Al", "bonds_to_the_slab_Å": {"Al1–Ni(s)": [2.45], "Al1–Al(s)": [2.88], "C15–Al(s)": [2.13]}, "own_bonds_Å": {"Al1–C2": 2.01, "C2–C5": 1.54, "C5–C7": 1.54, "C5–C11": 1.53, "Al1–C15": 2.49, "C15–C18": 1.54, "C18–C20": 1.53, "C18–C24": 1.52, "Al1–C28": 2.03, "C28–C31": 1.55, "C31–C33": 1.53, "C31–C37": 1.53}, "bader_charge_e": -0.25, "bader_charges_e": {"Al1": 2.06, "C2": -0.63, "C5": 0.08, "C7": 0.02, "C11": 0.01, "C15": -0.68, "C18": 0.08, "C20": 0.02, "C24": 0.01, "C28": -0.65, "C31": 0.09, "C33": 0.03, "C37": 0.02}, "work_function_eV": {"the_layer_alone": 3.4, "with_it": 3.59}, "wavenumbers_cm-1": "46 68 73 81 82 90 92 98 106 109 114 132 139 157 159 169 195 234 243 250 255 266 278 290 308 333 335 376 383 393 399 421 458 502 536 590 614 623 663 788 799 806 895 896 902 928 928 937 941 943 945 995 999 1017 1018 1042 1055 1129 1144 1156 1157 1160 1170 1188 1197 1238 1281 1294 1296 1312 1317 1323 1336 1341 1344 1351 1355 1360 1362 1372 1384 1420 1423 1427 1431 1434 1439 1443 1446 1447 1449 1451 1459 2841 2843 2852 2865 2867 2880 2890 2899 2911 2924 2928 2930 2933 2934 2962 2968 2979 2983 2986 2988 2993 3004 3004 3014 3014 3017 3026", "to_the_nearest_spectators_Å": ["H29–H(l) 1.99", "H3–H(l) 2.07", "H21–C(l) 2.69"], "structure_Å": "Al1 0.00 0.00 2.07; C2 0.99 1.27 3.27; H3 0.71 2.29 2.97; H4 0.53 1.11 4.27; C5 2.52 1.20 3.39; H6 2.95 1.72 2.51; C7 3.01 1.91 4.67; H8 2.48 1.49 5.55; H9 4.09 1.77 4.83; H10 2.81 2.99 4.64; C11 3.07 -0.23 3.39; H12 2.81 -0.76 4.32; H13 2.69 -0.83 2.55; H14 4.17 -0.22 3.31; C15 -2.27 0.99 2.34; H16 -3.01 0.16 2.29; H17 -1.59 0.65 3.15; C18 -2.94 2.25 2.93; H19 -3.64 2.63 2.17; C20 -3.74 1.94 4.19; H21 -4.51 1.17 4.00; H22 -3.09 1.57 5.00; H23 -4.26 2.84 4.56; C24 -1.90 3.33 3.23; H25 -2.38 4.23 3.64; H26 -1.17 2.97 3.97; H27 -1.36 3.63 2.32; C28 -0.55 -1.77 2.89; H29 0.22 -2.49 2.53; H30 -1.46 -2.05 2.32; C31 -0.81 -2.06 4.39; H32 -1.18 -3.10 4.45; C33 -1.90 -1.19 5.01; H34 -2.17 -1.56 6.01; H35 -2.81 -1.17 4.40; H36 -1.56 -0.15 5.13; C37 0.45 -1.99 5.25; H38 0.84 -0.96 5.30; H39 0.25 -2.33 6.28; H40 1.25 -2.63 4.84; Al(s) -1.89 1.18 0.25; Ni(s) 0.43 0.27 -0.33; H(l) 0.35 -4.43 2.97; H(l) 1.11 4.08 3.93; C(l) -6.35 -0.71 3.47"}, "doubts": ["Some of these results are doubtful; see the notes after them."], "notes_on_the_results": {"doubts": ["In rev-vdW-DF2 3 of 5 starts of Al(CH3CH(CH2)CH3)3* on the clean face didn't stay as they were. The lowest of those became Al(CH3CH(CH2)CH3)2* + CH3CH(CH2)CH3*, 0.05 eV below the given state, which may be short-lived."]}, "run_times": ["a search for a fragment's layers with the learned potential PET-MAD (224 atoms): 5,037 s on 16 vCPUs (AMD EPYC).", "anneals by molecular dynamics, and relaxations with a learned potential, and not DFT (154 atoms): 105 s on one shared H100.", "relaxations with a learned potential, and not DFT, 2 runs (154 to 194 atoms): 2 to 3 s each on one shared H100.", "rev-vdW-DF2 relaxation of a slab in our DFT code, 9 runs (154 to 194 atoms): 187 to 1,995 s each on 16 vCPUs (AMD EPYC, Intel Xeon).", "rev-vdW-DF2 single point on a slab in our DFT code, with a search for lower electronic states, 4 runs (154 to 194 atoms): 87 to 997 s each on 16 vCPUs (AMD EPYC, Intel Xeon).", "a search for a fragment's poses with the learned potential PET-MAD (152 atoms): 2,747 s on 16 vCPUs (AMD EPYC).", "a search for a fragment's poses among spectators with the learned potential PET-MAD (194 atoms): 3,687 s on 16 vCPUs (AMD EPYC).", "a search for spectators' places around a held fragment with the learned potential PET-MAD (194 atoms): 485 s on 16 vCPUs (AMD EPYC).", "r²SCAN+rVV10 single point on a slab in our DFT code, with a search for lower electronic states, 4 runs (154 to 194 atoms): 333 to 837 s each on 16 vCPUs (AMD EPYC, Intel Xeon).", "optB88-vdW single point on a slab in our DFT code, with a search for lower electronic states, 4 runs (154 to 194 atoms): 109 to 185 s each on 16 vCPUs (AMD EPYC, Intel Xeon).", "RPBE single point on a slab in our DFT code, with a search for lower electronic states, 4 runs (154 to 194 atoms): 74 to 160 s each on 16 vCPUs (AMD EPYC).", "rev-vdW-DF2 force constants of an adsorbate by finite differences in our DFT code, 7 runs (194 atoms): 869 to 2,423 s each on 16 vCPUs (AMD EPYC, Intel Xeon).", "rev-vdW-DF2 relaxation with a molecule's height held in our DFT code, with the learned potential PET-MAD choosing the steps, 2 runs (194 atoms): 319 to 818 s each on 16 vCPUs (AMD EPYC).", "a run of our DFT code that needed more memory, 2 runs (154 to 194 atoms): 259 to 592 s each on 16 vCPUs (AMD EPYC, Intel Xeon).", "rev-vdW-DF2 single point on a slab in our DFT code, with a search for lower electronic states, 2 runs (154 to 194 atoms): 288 to 921 s each on 32 vCPUs (AMD EPYC, Intel Xeon)."]}